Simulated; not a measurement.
{"formula": "Cs4SnGeS6", "space_group": "Cm", "property": "band gap under pressure", "method": {"name": "r²SCAN+rVV10, from cells of slightly less and more volume with the shape and atoms relaxed, at 0 K", "program": "dft", "known_error": "In our tests of r²SCAN on nine mostly stiff crystals without moments, the gap's dE/d ln V was on average 1.0 eV from the measured one and its dE/dP 7 meV per GPa, though a soft crystal's error per GPa can be many times that."}, "notes": ["The slopes leave out spin–orbit coupling, which can change them.", "The remaining notes are on the crystal's structure and ground state.", "The gap in r²SCAN+rVV10 is typically 20 to 30% too narrow, by our tests."], "caution": "Some of these results are doubtful; see the notes after them.", "values": {"gap_slope_with_pressure_meV_per_GPa": 18.3, "gap_slope_with_log_volume_eV": -0.31, "least_direct_gap_slope_with_log_volume_eV": -1.03, "hydrostatic_bulk_modulus_GPa": 17.0}, "structure": {"cell": {"a": 13.92, "b": 7.198, "c": 10.044, "beta": 124.5}, "sites": [["Cs", "2a", 0, 0, 0], ["Cs", "2a", 0.1619, 0, 0.7199], ["Cs", "2a", 0.3823, 0, 0.5411], ["Cs", "2a", 0.7753, 0, 0.1745], ["Sn", "2a", 0.6943, 0, 0.5431], ["Ge", "2a", 0.4576, 0, 0.1736], ["S", "2a", 0.2872, 0, 0.1318], ["S", "2a", 0.4668, 0, 0.9661], ["S", "2a", 0.6886, 0, 0.7711], ["S", "2a", 0.8775, 0, 0.5848], ["S", "4b", 0.0667, 0.2583, 0.3471]], "relaxed_in": "r²SCAN+rVV10", "starting_structure": "a calculated one from the Open Quantum Materials Database"}, "ground_state": {"method": "r²SCAN+rVV10", "program": "dft", "energy_above_hull_meV_per_atom": 2, "band_gap_eV": 2.88, "band_gap_with_spin_orbit_eV": 2.88, "magnetic_order": "none"}, "notes_on_the_results": {"notes": ["With 2% less and more volume (steps of 0.02 in ln V), and the shape and atoms relaxed, the pressure changes by +0.36 and −0.32 GPa, which is a bulk modulus of 17.0 GPa. Each 1% of volume changes a by 0.47%, b by 0.34% and c by 0.39%, and the angles too.", "The r²SCAN+rVV10 gap changes by +6 meV when squeezed and by −6 meV when stretched, so dE/d ln V is −0.31 eV and dE/dP is 18.3 meV per GPa.", "The least direct gap changes by +19 meV when squeezed and by −22 meV when stretched, so its dE/d ln V is −1.03 eV and its dE/dP is 60.9 meV per GPa.", "A slope of under 1 eV in the volume is within the method's error, so even its sign is unsure.", "The remaining notes are on the crystal's structure and ground state.", "The crystal's relaxation began in space group P1 with 12 atoms in the primitive cell, and ended within 0.03 Å of the higher symmetry of space group Cm."]}, "run_times": {"this_property": ["r²SCAN+rVV10 relaxation in a fixed cell, 9 runs (12 atoms, 120 k-points): from 14 s (3 steps) to 75 s (6 steps) on 16 vCPUs, summing to 7.0 min.", "r²SCAN+rVV10 single point with band energies, 3 runs (12 atoms, 36 k-points, bands at 49 k-points): 7 to 21 s each on 16 vCPUs, summing to 47 s.", "Together these used 2.1 vCPU-hours."]}}